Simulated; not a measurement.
{"formula": "NaCaNpBr6", "space_group": "P-31c", "property": "orbital make-up of the electronic states", "method": {"name": "r²SCAN+U (U = 1 eV on Np), with Löwdin's projections of the states", "program": "dft", "known_error": "We haven't tested it with a U on an f shell, and without a U another choice of orbitals often changes a share by 10 to 60% of itself, and typically moves a centre by 0.1 eV, or by 0.3 for an early metal's d and 0.7 for a metal's p."}, "notes": ["The DFT code projects the states on free atoms' orbitals, made orthogonal by Löwdin's method, and our own script averages over energy, so counts and shares are approximate.", "A shell's centre is the mean energy of the middle 80% of its filled states, over all its element's atoms, and its marks are the means around their 10% and 90% points. Its count includes its share of the bonds, so a formally empty shell has one too.", "Energies are from the valence-band top, and states are counted down to −12 eV, or −17 for Np 6d and Br 4p. A shell may have gaps between its marks, so its centre is a mean and needn't be a level. Weight in a distant band can pull a mark far out, and the centre too.", "The U lowers the filled states of the shell that it acts on and raises the empty ones, so these figures depend on its size.", "In reality the 5f states of Np are much changed by spin–orbit coupling and by correlation, which are left out, so their figures are only a rough guide.", "The shares of the highest filled and the lowest empty state are means over any states that are degenerate with them. Those within 0.3 eV can differ, since a flatter band nearby can outweigh that state.", "The rest of the states lies in shells that aren't named, such as most elements' outer s, or in no orbital, as between the atoms. Most metals' empty p shells aren't projected on, so their neighbours' counts and shares take in part of that weight.", "The empty d shell of Ca is projected on for the shares, and not for the counts.", "The d shells of Ca and Np are wide enough to take in part of the neighbours' states, so their weight in the filled states can be too high.", "These states are calculated without spin–orbit coupling, which would split Br 4p.", "The remaining notes are on the crystal's structure and ground state.", "The ground state's moments on neptunium are the spins alone, without the orbital moments that spin–orbit coupling brings. The real moments on neptunium, and their order, may be quite different, or they may vanish.", "With spin–orbit coupling a gap in r²SCAN+U is usually too narrow, so it needn't be nearer the real one than the gap without.", "r²SCAN+U can choose the wrong magnetic order, or give one to a crystal that really has none."], "caution": "The crystal's structure or ground state is in some doubt; see the notes after the results.", "values": {"filled_shells": {"Np 6d": {"electrons_per_atom": 1.7, "centre_eV": null, "lower_mark_eV": null, "upper_mark_eV": -2.2}, "Np 5f": {"electrons_per_atom": 4.2, "centre_eV": -0.33, "lower_mark_eV": -1.9, "upper_mark_eV": -0.1}, "Br 4p": {"electrons_per_atom": 5.5, "centre_eV": -2.39, "lower_mark_eV": -3.3, "upper_mark_eV": -1.5}}, "shares_within_0.3_eV_of_the_valence_band_top_percent": {"Np 5f": 85, "Br 4p": 14, "the rest": 1}, "shares_within_0.3_eV_of_the_conduction_band_bottom_percent": {"Np 5f": 96, "Br 4p": 2, "the rest": 1}, "shares_of_the_highest_filled_state_percent": {"Np 5f": 76, "Br 4p": 23, "the rest": 1}, "shares_of_the_lowest_empty_state_percent": {"Np 5f": 98, "Br 4p": 1, "Ca 3d": 1, "the rest": 1}, "other_spins_edge_below_the_valence_band_top_eV": 1.29, "other_spins_edge_above_the_conduction_band_bottom_eV": 0.85, "top_and_bottom_have_opposite_spins": false}, "structure": {"cell": {"a": 7.406, "c": 12.966}, "sites": [["Na", "2b", 0, 0, 0], ["Ca", "2c", "1/3", "2/3", 0.25], ["Np", "2d", "2/3", "1/3", 0.25], ["Br", "12i", -0.0023, 0.3438, 0.627]], "relaxed_in": "r²SCAN+U (U = 1 eV on Np)", "starting_structure": "a calculated one from the Alexandria database"}, "ground_state": {"method": "r²SCAN+U", "program": "dft", "energy_above_hull_meV_per_atom": 27, "magnetic_order": "ferromagnetic", "kind_of_order_is_decided_in_this_method": false}, "notes_on_the_results": {"notes": ["Part of Np 6d lies far down, among the s bands, which pull its lower mark down to −14.5 eV, and can pull its centre too, which comes out at −4.43 eV, so neither is given as a value.", "The remaining notes are on the crystal's structure and ground state.", "The magnetic order is undecided, since the lowest states are too close to rank with confidence. The spins lie 7.4 Å or more apart and hardly couple, so they would be paramagnetic at all but the lowest temperatures.", "The electrons with a U may settle in several states, and this is the lowest that a search found in this cell."]}, "run_times": {"this_property": ["r²SCAN+U single point with density of states, 2 runs (18 atoms, 48 k-points, 405-point k-mesh for the density of states, spin-polarised): 75 to 87 s each on 16 vCPUs (Intel Xeon).", "Of these, the runs added for the analysis of the shells (methods run: r²SCAN+U) used 23 vCPU-minutes.", "Of these, the runs added for the analysis of the band edges (methods run: r²SCAN+U) used 20 vCPU-minutes.", "A calculation may also rest on runs that weren't added for it."]}}